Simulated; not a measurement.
{"formula": "Li4Al3Si3O12Cl", "space_group": "P-43n", "property": "Bader charges", "method": {"name": "r²SCAN, with Bader's analysis of the density", "program": "our DFT code", "known_error": "In our tests on over 100 crystals, our DFT code's and VASP's mean charges of an element differed by 0.01 e in the median, and by about 0.3 e at most, in perchlorates, where our DFT code's match a calculation with all the electrons."}, "notes": ["A Bader charge is not an oxidation state: in a salt it's usually smaller, and in an alloy it also counts how the atoms share the space.", "Our own script averages the atoms' charges, and gives any maximum of the density on a bond between two like atoms of a non-metal or metalloid to those atoms.", "The remaining notes are on the crystal's structure and ground state.", "The gap in r²SCAN is typically 20 to 30% too narrow, by our tests."], "structure": {"cell": {"a": 8.425}, "sites": [["Li", "8e", 0.1743, 0.1743, 0.1743], ["Al", "6c", 0.25, 0.5, 0], ["Si", "6d", 0.25, 0, 0.5], ["O", "24i", 0.0927, 0.3683, 0.6433], ["Cl", "2a", 0, 0, 0]], "relaxed_in": "r²SCAN", "starting_structure": "a calculated one from the Materials Project"}, "values": {"mean_charges_e": {"Li": 0.91, "Al": 2.57, "Si": 3.33, "O": -1.7, "Cl": -0.9}, "mean_basin_volumes_Å3": {"Li": 3.5, "Al": 3.5, "Si": 2.8, "O": 18.4, "Cl": 44.4}}, "ground_state": {"method": "r²SCAN", "program": "our DFT code", "energy_above_hull_meV_per_atom": 5, "magnetic_order": "none"}, "run_times": {"this_property": ["Our DFT code, r²SCAN single point with Bader charges (46 atoms, 5×5×5 k-mesh): 15 s on 16 vCPUs (AMD EPYC)."]}}